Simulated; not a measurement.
{"formula": "Ca8AgN4", "space_group": "I4/m", "property": "magnetic moments under pressure", "method": {"name": "r²SCAN, from cells of slightly less and more volume with the shape and atoms relaxed, at 0 K", "program": "dft", "known_error": "In our tests of r²SCAN on three strongly magnetic metals, the net moment's fall with pressure was within 12% of the measured one in two of them, but three times too small in YFe₂, and in 29 crystals whose d ln m/d ln V was 1 or more, another meta-GGA found no magnetic order in half, and typically differed by a factor of two in the rest."}, "caution": "Some of these results are doubtful; see the notes after them.", "values": {"log_moment_slope_with_log_volume": null, "hydrostatic_bulk_modulus_GPa": 49.0}, "structure": {"cell": {"a": 12.467, "c": 3.593}, "sites": [["Ag", "2a", 0, 0, 0], ["Ca", "8h", 0.0429, 0.3357, 0], ["Ca", "8h", 0.3046, 0.3476, 0], ["N", "8h", 0.1542, 0.6691, 0]], "relaxed_in": "r²SCAN", "starting_structure": "a calculated one from the Alexandria database"}, "ground_state": {"method": "r²SCAN", "program": "dft", "energy_above_hull_meV_per_atom": 71, "magnetic_order": "ferromagnetic", "kind_of_order_is_decided_in_this_method": false}, "notes_on_the_results": {"notes": ["With 2% less and more volume (steps of 0.02 in ln V), and the shape and atoms relaxed, in the same magnetic order, the pressure changes by +1.02 and −0.94 GPa, which is a bulk modulus of 49.0 GPa. Each 1% of volume changes a by 0.39% and c by 0.23%.", "The integral of the spin density's size, which is 0.07 μB per atom, changes by +1.18% when squeezed and by +0.94% when stretched. Those make no single slope, as where the spin state changes. The squeezed side alone gives a d ln m/d ln V of −0.59 and the stretched side 0.47, and neither counts as a result.", "The remaining notes are on the crystal's structure and ground state.", "The magnetic order is undecided, since no order with opposed spins was tried. DFT often gives a metal weak moments that the real one lacks, so this one's may not be real."]}, "run_times": {"this_property": ["r²SCAN relaxation in a fixed cell, 7 runs (13 atoms, 324 k-points, spin-polarised): from 13 s (1 step) to 78 s (3 steps) on 16 vCPUs, summing to 3.8 min."]}}